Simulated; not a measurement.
{"formula": "NaNi(SO4)2", "space_group": "C2/m", "property": "relaxed structure and formation energy", "method": {"name": "r²SCAN+U (U = 2.4 eV on Ni)", "program": "dft", "known_error": "On oxides and halides with a U in our tests, it missed measured formation enthalpies by 0.03 eV per atom and volumes by 1% on average. Its competing phases and elements may have used any of our builds. Put on one zero, their energies agreed within 0.13 meV per atom in nine of ten, but about one magnetic run in fifty ended in another state."}, "notes": ["A learned potential took the relaxation's first steps, and DFT finished it. No distortion of lower symmetry was looked for, except any that an order of spins or orbitals brings, so the crystal may be unstable against one.", "The hull is built from a list of measured and predicted phases of these elements, in the same method. Most of those were relaxed by a learned potential and then loosely by DFT, which in a few left the potential's cell as it was.", "The energies of the metals with a U, and of O₂, F₂ and Cl₂, each have a shift that is fitted to measured formation enthalpies.", "The states at the Fermi level are averaged over about 0.1 eV.", "A label such as O1 counts that element's sites, in the structure's order.", "Through its 6 O, Na shares edges with 2 Ni, and corners with 6 S. Through its 6 O, Ni shares edges with 2 Na, and corners with 6 S. Through its 4 O, S shares corners with 3 Na and 3 Ni.", "The formation energy is relative to bcc Na, Ni's fitted energy, orthorhombic S₈ and O₂'s fitted energy.", "Our list of phases has no other structure of this formula, so none was compared.", "r²SCAN+U can choose the wrong magnetic order, or give one to a crystal that really has none."], "caution": "Some of these results are doubtful; see the notes after them.", "structure": {"cell": {"a": 7.909, "b": 5.184, "c": 7.007, "beta": 92.4}, "sites": [["Na", "2a", 0, 0, 0], ["Ni", "2c", 0, 0, 0.5], ["S", "4i", 0.3655, 0, 0.7183], ["O", "4i", 0.2475, 0, 0.5498], ["O", "4i", 0.2842, 0, 0.9001], ["O", "8j", 0.0254, 0.2655, 0.2914]], "relaxed_in": "r²SCAN+U (U = 2.4 eV on Ni)", "before_relaxation": {"source": "a calculated one, made by putting other elements into a structure from the Materials Project or the Crystallography Open Database and relaxing it with the learned potential PET-OMat", "space_group": "C2/m", "cell": {"a": 8.182, "b": 5.256, "c": 7.143, "beta": 90.78}, "sites": [["Na", "2a", 0, 0, 0], ["Ni", "2c", 0, 0, 0.5], ["S", "4i", 0.358, 0, 0.7217], ["O", "4i", 0.2427, 0, 0.5613], ["O", "4i", 0.2803, 0, 0.9058], ["O", "8j", 0.0355, 0.2679, 0.2897]]}}, "values": {"formation_energy_eV_per_atom": -1.547, "energy_above_hull_meV_per_atom": 57, "band_gap_eV": 0.0, "states_at_fermi_level_per_eV_per_atom": 0.22, "unenhanced_sommerfeld_coefficient_mJ_per_K2_per_mol_of_atoms": 0.53, "density_g_per_cm3": 3.17, "volume_Å3_per_atom": 11.96, "magnetic_order": "ferromagnetic", "kind_of_order_is_decided_in_this_method": false, "net_moment_μB_per_formula_unit": 1.0, "dimensions_of_bonding": 3, "is_polar": false, "nearest_neighbours_Å": {"S–O": 1.45, "Ni–O": 1.97, "Na–O": 2.38}, "neighbours": {"Na": "6 O (2 at 2.38 and 4 at 2.46 Å) [4 more O at 3.17 Å]", "Ni": "6 O (2 at 1.97 and 4 at 2.02 Å) [NiO₆ octahedron, angles 86 to 94°]", "S": "4 O (1 at 1.45, 1 at 1.47 and 2 at 1.49 Å)", "O1": "1 S at 1.47 Å and 1 Ni at 1.97 Å (S–O–Ni 137°)", "O2": "1 S at 1.45 Å and 1 Na at 2.38 Å", "O3": "1 S at 1.49 Å, 1 Ni at 2.02 Å (S–O–Ni 131°) and 1 Na at 2.46 Å"}, "shortest_distances_of_other_pairs_Å": {"Na–Ni": 3.5}, "lowest_mixture_of_other_formulas": [{"formula": "NiSO4", "space_group": "Cmcm", "share_of_atoms": 0.5, "formation_energy_eV_per_atom": -1.521, "structure_is_from": "the Materials Project"}, {"formula": "Na2S2O7", "space_group": "P-1", "share_of_atoms": 0.458, "formation_energy_eV_per_atom": -1.842, "structure_is_from": "the Materials Project"}, {"formula": "O2", "share_of_atoms": 0.042}], "energy_above_that_mixture_meV_per_atom": 57}, "notes_on_the_results": {"notes": ["The magnetic order is undecided, since the lowest states are too close to rank with confidence.", "Occupations of the d shells' natural orbitals, out of 1 for each spin, with U = 2.4 eV on Ni: Ni, majority 1.00 × 2, 0.99, 0.93 × 2 and minority 1.00 × 3, 0.15 × 2.", "The electrons with a U may settle in several states, and this is the lowest that a search found in this cell.", "Its Fermi level lies about 0.4 eV below a gap of about 3.1 eV, with 1 hole between them for every 12 atoms.", "The crystal comes out as a metal with its U, which suits insulators: a U favours moments, and an order of charges or orbitals that would open a gap can be missed."]}, "run_times": {"relaxation_and_ground_state": ["The learned potential PET-OMat, first guess at the structure, which DFT may not use (12 atoms): 7 s on 4 vCPUs (Intel Xeon).", "r²SCAN+U single point, 5 runs (12 atoms): from 9 s (48 k-points, spin-polarised, light settings) to 20 s (60 k-points, spin-polarised) on 4 vCPUs (Intel Xeon), summing to 60 s.", "r²SCAN+U single point, 14 runs (spin-polarised): from 7 s (12 atoms, 196 k-points, light settings) to 56 s (24 atoms, 363 k-points) on 16 vCPUs, summing to 5.0 min.", "r²SCAN+U search for the lowest filling of the orbitals, 2 runs (12 atoms, 18 k-points, spin-polarised, light settings): 12 s each on 4 vCPUs (Intel Xeon).", "r²SCAN+U relaxation, 2 runs (spin-polarised): 45 s (12 atoms, 288 k-points, 8 steps) and 52 s (24 atoms, 192 k-points, 5 steps) on 16 vCPUs (Intel Xeon).", "r²SCAN+U single point with band energies, 2 runs (12 atoms, 726 k-points, spin-polarised): 29 s (bands at 38 k-points) and 33 s (bands at 432 k-points) on 16 vCPUs (Intel Xeon).", "Together these used 2.1 vCPU-hours."]}}